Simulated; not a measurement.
{"formula": "MnGaAl3", "space_group": "Imma", "property": "phonon-limited electrical resistivity", "method": {"name": "An attempt at harmonic phonons and their coupling to each spin's electrons by linear response in PBEsol, without spin–orbit coupling", "program": "dft", "known_error": "It leaves out magnons and disorder of the spins, and in our tests it gave 0.24 to 0.79 times the measured resistivities of seven magnets that are ordered at 300 K, and Fe's current a polarisation of 21%, against 77% measured in a film (arXiv:2412.20531)."}, "notes": ["It's in PBEsol since we don't run r²SCAN's linear response on magnets.", "The remaining notes are on the crystal's structure and ground state.", "r²SCAN can give a metal moments that are too large, or that the real one lacks, and can choose the wrong order."], "caution": "Some of these results are doubtful; see the notes after them.", "structure": {"cell": {"a": 4.938, "b": 9.762, "c": 6.536}, "sites": [["Mn", "4e", 0, 0.25, 0.9209], ["Ga", "4a", 0, 0, 0], ["Al", "4c", 0.25, 0.25, 0.25], ["Al", "8h", 0, 0.1181, 0.5946]], "relaxed_in": "r²SCAN", "starting_structure": "a calculated one from the Alexandria database"}, "values": {"resistivity_300K_microohm_cm": null}, "ground_state": {"method": "r²SCAN", "program": "dft", "energy_above_hull_meV_per_atom": 99, "magnetic_order": "antiferromagnetic"}, "notes_on_the_results": {"notes": ["No value is given. PBEsol loses or turns 67% of its moments, so the response would be of another state than the ground state's. Either state may be the real one.", "In PBEsol it has an imaginary harmonic phonon, of 13.2i meV at Γ, as folded into the magnetic cell's zone. In this magnetic order the crystal may distort, or be held by its atoms' own motion, or the functional may be wrong. In that phonon, Al has 100% of the atoms' mean square displacement. That displacement is 98% along b. Of the mean square motion between Al and its nearest neighbours (Mn and Al), nearly all is across the bonds. The run stops at the first phonon past about 2.5i meV, so any that it hadn't reached may be more strongly imaginary.", "The run wasn't on the structure given, but on the one to which it relaxes again in PBEsol."]}, "run_times": {"this_property": ["PBEsol single point (20 atoms, 36 k-points, spin-polarised): 17 s on 4 vCPUs (Intel Xeon).", "PBEsol single point (20 atoms, 288 k-points, spin-polarised): 21 s on 16 vCPUs (Intel Xeon).", "PBEsol relaxation (20 atoms, 120 k-points, spin-polarised, 6 steps): 23 s on 16 vCPUs (Intel Xeon).", "PBEsol DFPT electron–phonon coupling with its ground state and Boltzmann resistivity, stopped early after an imaginary phonon (20 atoms, 108 k-points, 4-point q-mesh, spin-polarised): 6.5 min on 60 vCPUs (Intel Xeon).", "Together these used 6.7 vCPU-hours."]}}